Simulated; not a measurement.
{"series": "Binding of HO₂⁻, to give Bi(III) with n × peroxide, at a net charge of +3 − n", "what_changes": "the number of ligands, n", "about": "These values are gathered from the members' own records, and the series may have further members that aren't given here. A pair of members is compared in the methods that have both. The methods disagree on it if two put it in opposite orders, each by more than any stated margin, and it's otherwise too close to tell if one is within that margin. Signs are counted likewise. A percentage is null where the mean size is within the margin. Agreement between methods doesn't show that they're right.", "quantities": [{"quantity": "log₁₀ K of binding, with 12 outer waters", "methods_and_checks": ["Single points in def2-TZVPD and SMD water, with any CCSD(T) in a local approximation (DLPNO) and near its basis limit, on B3LYP-D4's structures and vibrations of the lowest forms that a learned potential proposed, at 25 °C. Any CCSD(T) has ωB97M-V's outer waters. All methods share their arrangements, which scatter by about 6 kJ/mol a solute, so small differences between members may be chance. Against 553 binding constants that were measured, or follow from measured constants, ωB97M-V's values with 12 outer waters were 2.5 powers of ten off on average (50% of their mean size), with a mean error of +1.8. The other methods' average misses were: PBE0-D3(BJ) 3.3, r²SCAN-D4 2.9, CCSD(T) 2.5 (on 131). Between like-charged cases that differ only in the ion or the ligand, the 2741 changes were off by 67% of their measured mean size, and 92% of the 1754 of a power of ten or more had the right sign. Within one oxidation state, the 2708 changes were off by 67% of their measured mean size, and 92% of the 1736 of a power of ten or more had the right sign. The check of ωB97M-V, whose marks were 2 powers of ten, 50% and 85%, was missed."], "members": [{"member": "n = 1", "note": "[Bi(H₂O)₈]³⁺ + HO₂⁻ ⇌ [Bi(H₂O₂)(OH)(H₂O)₄]²⁺ + 3 H₂O.", "ωB97M-V": 6.6, "PBE0-D3(BJ)": 8.0, "r²SCAN-D4": 5.6, "CCSD(T)": 9.4}, {"member": "n = 2", "note": "[Bi(H₂O₂)(OH)(H₂O)₄]²⁺ + HO₂⁻ ⇌ [Bi(HO₂)₂(H₂O)₄]⁺ + H₂O.", "ωB97M-V": 6.9, "PBE0-D3(BJ)": 7.5, "r²SCAN-D4": 6.8, "CCSD(T)": 9.7}, {"member": "n = 3", "note": "[Bi(HO₂)₂(H₂O)₄]⁺ + HO₂⁻ ⇌ [Bi(HO₂)₂(H₂O₂)(OH)(H₂O)] + 2 H₂O.", "ωB97M-V": 7.7, "PBE0-D3(BJ)": 7.2, "r²SCAN-D4": 5.9}], "agreement": {"margin": 0.5, "all methods": {"on_each_member's_sign": {"agree": 3, "disagree": 0}, "on_each_pair's_order": {"agree": 0, "disagree": 2, "too_close_to_tell": 1}}, "PBE0-D3(BJ) against ωB97M-V": {"on_each_member's_sign": {"agree": 3, "disagree": 0}, "on_each_pair's_order": {"agree": 0, "disagree": 1, "too_close_to_tell": 2}, "mean_difference": 0.5, "mean_absolute_difference_as_percent_of_the_mean_size": 11.8, "mean_absolute_difference_in_changes_between_members_as_percent_of_their_mean_size": 172.7}, "r²SCAN-D4 against ωB97M-V": {"on_each_member's_sign": {"agree": 3, "disagree": 0}, "on_each_pair's_order": {"agree": 0, "disagree": 1, "too_close_to_tell": 2}, "mean_difference": -0.967, "mean_absolute_difference_as_percent_of_the_mean_size": 13.7, "mean_absolute_difference_in_changes_between_members_as_percent_of_their_mean_size": 154.5}, "CCSD(T) against ωB97M-V": {"on_each_member's_sign": {"agree": 2, "disagree": 0}, "on_each_pair's_order": {"agree": 0, "disagree": 0, "too_close_to_tell": 1}, "mean_difference": 2.8, "mean_absolute_difference_as_percent_of_the_mean_size": 41.5, "mean_absolute_difference_in_changes_between_members_as_percent_of_their_mean_size": null}}}, {"quantity": "log₁₀ K of binding, with no outer waters", "methods_and_checks": ["Single points in def2-TZVPD and SMD water, with any CCSD(T) in a local approximation (DLPNO) and near its basis limit, on B3LYP-D4's structures and vibrations of the lowest forms that a learned potential proposed, at 25 °C. Each species' form was chosen by ωB97M-V, allowing for outer waters, and so needn't be its lowest without them, or in another method. Against 553 binding constants that were measured, or follow from measured constants, ωB97M-V's values with no outer waters were 9.3 powers of ten off on average (185% of their mean size), with a mean error of +9.3. The other methods' average misses were: PBE0-D3(BJ) 10.0, r²SCAN-D4 10.1, LC-ωPBE-D3(BJ) 10.4, CCSD(T) 9.1 (on 188). Between like-charged cases that differ only in the ion or the ligand, the 2741 changes were off by 121% of their measured mean size, and 93% of the 1754 of a power of ten or more had the right sign. Within one oxidation state, the 2708 changes were off by 120% of their measured mean size, and 93% of the 1736 of a power of ten or more had the right sign. The check of ωB97M-V, whose marks were 2 powers of ten, 50% and 85%, was missed."], "members": [{"member": "n = 1", "note": "[Bi(H₂O)₈]³⁺ + HO₂⁻ ⇌ [Bi(H₂O₂)(OH)(H₂O)₄]²⁺ + 3 H₂O.", "ωB97M-V": 18.1, "PBE0-D3(BJ)": 18.5, "r²SCAN-D4": 18.0, "LC-ωPBE-D3(BJ)": 19.0, "CCSD(T)": 20.9}, {"member": "n = 2", "note": "[Bi(H₂O₂)(OH)(H₂O)₄]²⁺ + HO₂⁻ ⇌ [Bi(HO₂)₂(H₂O)₄]⁺ + H₂O.", "ωB97M-V": 17.2, "PBE0-D3(BJ)": 17.9, "r²SCAN-D4": 19.4, "LC-ωPBE-D3(BJ)": 16.6, "CCSD(T)": 20.0}, {"member": "n = 3", "note": "[Bi(HO₂)₂(H₂O)₄]⁺ + HO₂⁻ ⇌ [Bi(HO₂)₂(H₂O₂)(OH)] + 3 H₂O.", "ωB97M-V": 17.7, "PBE0-D3(BJ)": 18.7, "r²SCAN-D4": 17.6, "LC-ωPBE-D3(BJ)": 19.3, "CCSD(T)": 20.3}], "agreement": {"margin": 0.5, "all methods": {"on_each_member's_sign": {"agree": 3, "disagree": 0}, "on_each_pair's_order": {"agree": 0, "disagree": 2, "too_close_to_tell": 1}}, "PBE0-D3(BJ) against ωB97M-V": {"on_each_member's_sign": {"agree": 3, "disagree": 0}, "on_each_pair's_order": {"agree": 1, "disagree": 0, "too_close_to_tell": 2}, "mean_difference": 0.7, "mean_absolute_difference_as_percent_of_the_mean_size": 4.0, "mean_absolute_difference_in_changes_between_members_as_percent_of_their_mean_size": 66.7}, "r²SCAN-D4 against ωB97M-V": {"on_each_member's_sign": {"agree": 3, "disagree": 0}, "on_each_pair's_order": {"agree": 0, "disagree": 1, "too_close_to_tell": 2}, "mean_difference": 0.667, "mean_absolute_difference_as_percent_of_the_mean_size": 4.5, "mean_absolute_difference_in_changes_between_members_as_percent_of_their_mean_size": 255.6}, "LC-ωPBE-D3(BJ) against ωB97M-V": {"on_each_member's_sign": {"agree": 3, "disagree": 0}, "on_each_pair's_order": {"agree": 1, "disagree": 0, "too_close_to_tell": 2}, "mean_difference": 0.633, "mean_absolute_difference_as_percent_of_the_mean_size": 5.8, "mean_absolute_difference_in_changes_between_members_as_percent_of_their_mean_size": 244.4}, "CCSD(T) against ωB97M-V": {"on_each_member's_sign": {"agree": 3, "disagree": 0}, "on_each_pair's_order": {"agree": 1, "disagree": 0, "too_close_to_tell": 2}, "mean_difference": 2.73, "mean_absolute_difference_as_percent_of_the_mean_size": 15.5, "mean_absolute_difference_in_changes_between_members_as_percent_of_their_mean_size": 22.2}}}, {"quantity": "the product's shortest bond from the centre to that ligand, in Å", "methods_and_checks": ["B3LYP-D4 in C-PCM water, with no outer waters. Each species' form was chosen by ωB97M-V, allowing for outer waters, and so needn't be its lowest without them, or in another method."], "members": [{"member": "n = 1", "note": "In [Bi(H₂O₂)(OH)(H₂O)₄]²⁺.", "B3LYP-D4": 2.656}, {"member": "n = 2", "note": "In [Bi(HO₂)₂(H₂O)₄]⁺.", "B3LYP-D4": 2.215}, {"member": "n = 3", "note": "In [Bi(HO₂)₂(H₂O₂)(OH)].", "B3LYP-D4": 2.19}]}]}